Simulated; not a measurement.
{"formula": "V3Fe3Al2", "space_group": "R3m", "property": "magnetic ground state among collinear orders", "method": {"name": "r²SCAN", "program": "dft", "known_error": "On metals of V to Ni other than oxides and halides in our tests, it told rightly whether a magnet has a net moment or is an antiferromagnet in 82 of 96, made strong magnets' net moments 14% too large on average, and gave moments to 13 of 22 that have no magnetic order. Its competing phases and elements may have used any of our builds. Put on one zero, their energies agreed within 0.13 meV per atom in nine of ten, but about one magnetic run in fifty ended in another state."}, "notes": ["The moments are spins alone, and a site's is that within a sphere whose radius is about 0.4 of its atom's shortest bond.", "A label such as V1 counts that element's sites, in the structure's order.", "Moments that are too large can reverse the polarisation's sign, as they do in iron.", "r²SCAN puts the magnetic metals Cr, Fe and Co too low in energy beside many of their compounds, so one that has been made can seem unstable, most of all where that element is among its competing phases.", "In our tests r²SCAN made most magnetic metals' net moments too large, a few by over half. A weak moment can be several times too large, and even a large one may not be real.", "r²SCAN's large moments on V made several metals' volumes over 5% too large in our tests."], "caution": "Some of these results are doubtful; see the notes after them.", "structure": {"cell": {"a": 4.079, "c": 20.116}, "sites": [["V", "3a", 0, 0, 0], ["V", "3a", 0, 0, 0.1275], ["V", "3a", 0, 0, 0.5048], ["Fe", "3a", 0, 0, 0.3764], ["Fe", "3a", 0, 0, 0.6265], ["Fe", "3a", 0, 0, 0.8769], ["Al", "3a", 0, 0, 0.2552], ["Al", "3a", 0, 0, 0.7474]], "relaxed_in": "r²SCAN", "starting_structure": "a calculated one from the Alexandria database"}, "values": {"magnetic_order": "ferrimagnetic", "kind_of_order_is_decided_in_this_method": true, "net_moment_μB_per_formula_unit": 2.99, "magnetisation_T": 0.36, "site_moments_μB": {"V1": -0.38, "V2": 1.73, "V3": -0.3, "Fe1": 0.08, "Fe2": 0.77, "Fe3": 0.93}, "spin_polarisation_at_fermi_level_percent": -21, "list_of_orders": [{"order": "parallel spins on V2, Fe2 and Fe3 with V1 and V3 opposed", "energy_meV_per_magnetic_atom": 0}, {"order": "spins opposed in none of the Fe3–V2 pairs at 2.88 Å, all of the Fe1–Fe2 pairs at 2.89 Å and none of the Fe1–V2 pairs at 2.90 Å", "energy_meV_per_magnetic_atom": 27}, {"order": "spins opposed in 2/3 of the Fe3–V2 pairs at 2.88 Å, 1/3 of the Fe1–Fe2 pairs at 2.89 Å and 2/3 of the Fe1–V2 pairs at 2.90 Å (0.8 to 1.3 μB on Fe)", "energy_meV_per_magnetic_atom": 36}]}, "ground_state": {"method": "r²SCAN", "program": "dft", "energy_above_hull_meV_per_atom": 54}, "notes_on_the_results": {"notes": ["By their coarse meshes of k-points, the list's energies can be several meV off.", "The polarisation is averaged over about 0.1 eV, and is negative since it favours the minority spin.", "This is the lowest state found from 39 collinear starts. The list's distances and energies, per magnetic atom, are from rougher runs with fewer k-points, on the structure relaxed from parallel spins. With the two compared states relaxed and with the full k-points, the best other state whose large spins aren't parallel lies 26 meV per magnetic atom higher. The list leaves out further states, from +56 up. The atoms that count as magnetic here are 1/3 of the V and 2/3 of the Fe.", "It isn't a half-metal: the minority spin has a gap of 0.21 eV, but the bands that touch have opposite spins."]}}